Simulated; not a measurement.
{"formula": "LaRhIrSnP", "space_group": "P4/nmm", "property": "Mössbauer parameters", "of": {"nucleus": "119Sn"}, "method": {"name": "r²SCAN", "program": "dft", "known_error": "In our tests its isomer shifts missed 27 measured ones by 0.12 mm/s on average, and its splittings were typically a quarter off, and too large for tin(II)."}, "notes": ["The parameters are for atoms at rest. Velocities are for the γ ray of 23.87 keV. The splitting has the sign of eQVzz, for the excited level's tabulated quadrupole moment Q of −132 mb (Stone, IAEA, INDC(NDS)-0833, 2021).", "The isomer shift is against CaSnO₃ or SnO₂, from the density at the nucleus by a straight line that is fitted to the measured shifts of 27 sites. How well it ranks similar crystals hasn't been tested.", "Spin–orbit coupling is left out, which can move the gradients at and beside Ir and Sn. In our tests it moved some heavy elements' by next to nothing, and Bi's in Bi₂Se₃ by over half."], "structure": {"origin_choice": 2, "cell": {"a": 4.408, "c": 10.089}, "sites": [["La", "2c", 0.25, 0.25, 0.2748], ["Rh", "2c", 0.25, 0.25, 0.591], ["Ir", "2a", 0.75, 0.25, 0], ["Sn", "2c", 0.25, 0.25, 0.8573], ["P", "2b", 0.75, 0.25, 0.5]], "relaxed_in": "r²SCAN", "starting_structure": "a calculated one from the Open Quantum Materials Database"}, "values": {"sites": {"Sn": {"isomer_shift_mm_per_s": 1.58, "quadrupole_splitting_mm_per_s": 0.27, "Vzz_1e21_V_per_m2": -3.31, "asymmetry": 0, "Vzz_axis": "along c (towards a neighbouring Rh)"}}}, "ground_state": {"method": "r²SCAN", "program": "dft", "energy_above_hull_meV_per_atom": 59, "magnetic_order": "none"}, "notes_on_the_results": {"notes": ["By Löwdin's projections, Sn's valence shell holds 1.36 s and 2.87 p electrons, of which the p orbital along the axis of Vzz holds 0.98 electrons, and the two across it 0.94 each on average. These counts move charge from anions to cations, so they compare only between sites with like neighbours, and to about 0.03 electron. In our tests an imbalance of under 0.2 electron followed the gradient poorly. In a few test crystals an s electron was worth about +3.6 mm/s of shift, and a p electron −0.4."]}, "run_times": {"this_property": ["r²SCAN single point with electric field gradients (10 atoms, 2,028 k-points): 18 s on 16 vCPUs (Intel Xeon).", "r²SCAN single point with electric field gradients (10 atoms, 968 k-points): 50 s on 4 vCPUs (Intel Xeon).", "r²SCAN single point (10 atoms, 432 k-points): 39 s on 4 vCPUs (Intel Xeon).", "Together these used 11 vCPU-minutes."]}}